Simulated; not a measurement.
{"formula": "Hf3Ge2", "space_group": "P4/mbm", "property": "electron–phonon coupling and superconductivity", "method": {"name": "Harmonic phonons and their coupling to the electrons by linear response in PBEsol, with spin–orbit coupling, and then the isotropic Eliashberg equations, with an assumed μ* of 0.13, the conventional value (arXiv:cond-mat/9604124), which we take at the phonons' root mean square energy", "program": "dft", "known_error": "In our tests on 11 heavy superconductors it gave 0.4 to 3.4 times the measured transition temperatures, and typically 0.8 times."}, "notes": ["The mesh of phonons stands for a supercell 12 Å wide. The electrons' smearing of 0.4 eV, with which the phonons were calculated, can hide a weak charge-density wave. For the sums over the Fermi surface, the phonons and their coupling were interpolated onto a much denser mesh.", "A transition temperature of zero means that none was found down to 0.1 K.", "Our own script gets the gap at 0 K, which is Δ and not 2Δ, from the isotropic transition by Mitrović's fit, the coherence length from that gap, and the penetration depth from λ and the plasma energy, as means over directions for a crystal without defects.", "It's in PBEsol since we don't run r²SCAN's linear response with spin–orbit coupling."], "caution": "Some of these results are doubtful; see the notes after them.", "values": {"electron_phonon_coupling_lambda": 0.39, "lambda_by_the_element_that_moves": {"Hf": 0.3, "Ge": 0.1}, "three_lowest_branches_share_of_lambda_percent": 25, "most_strongly_coupled_share_of_the_zone_that_gives_half_of_lambda_percent": 43, "superconducting_temperature_K": 0.23, "superconducting_temperature_at_other_mu_star_K": {"0.10": 0.56, "0.16": 0}, "superconducting_temperature_anisotropic_K": 0.33, "superconducting_temperature_by_mcmillans_formula_K": 0.26, "superconducting_temperature_by_allen_and_dynes_formula_K": 0.27, "superconducting_gap_meV": 0.035, "london_penetration_depth_nm": 68, "coherence_length_nm": 1500, "sommerfeld_coefficient_with_phonon_enhancement_mJ_per_K2_per_mol_of_formula_units": 12, "states_of_both_spins_at_fermi_level_per_eV_per_atom": 0.71, "plasma_energy_eV": 3.4, "root_mean_square_fermi_speed_1e6_m_per_s": 0.34, "coupling_weighted_logarithmic_mean_phonon_energy_meV": 14, "coupling_weighted_root_mean_square_phonon_energy_meV": 16, "lambda_times_mean_square_phonon_energy_meV2": 110, "phonon_energy_below_which_half_of_lambda_lies_meV": 14, "highest_phonon_energy_meV": 31}, "structure": {"cell": {"a": 7.115, "c": 3.703}, "sites": [["Hf", "2a", 0, 0, 0], ["Hf", "4h", 0.1698, 0.6698, 0.5], ["Ge", "4g", 0.3692, 0.8692, 0]], "relaxed_in": "r²SCAN", "starting_structure": "a calculated one from the Materials Project"}, "ground_state": {"method": "r²SCAN", "program": "dft", "energy_above_hull_meV_per_atom": 0, "magnetic_order": "none"}, "notes_on_the_results": {"notes": ["The values aren't for the structure given, but for the one to which it relaxes again in PBEsol without spin–orbit coupling, where its volume is 2.3% smaller.", "The anisotropic transition temperature is from equations that let the gap vary over the Fermi surface, and follow the density of states away from the Fermi level. At a quarter of that temperature, the middle 90% of the states at the Fermi level have gaps of 0.024 to 0.065 meV, a spread of 88% of their mean. With a transition under 1 K, that spread is unsure, and isn't among the values.", "With an eighth of the points on the mesh for the Fermi surface, λ comes out within 1%, and the transition within 0.1 K. The full mesh's density of states is within 3% of the converged one. The phonons' own mesh wasn't refined. At q = (0.5, 0, 0) and q = (0.5, 0, 0.5) in the reciprocal axes of the cell that is given, where a distortion would double the primitive cell, the phonons are merely interpolated, so an instability there could be missed."]}, "run_times": {"this_property": ["PBEsol single point, 2 runs (10 atoms): 10 s (48 k-points) and 21 s (450 k-points) on 4 vCPUs (AMD EPYC).", "PBEsol relaxation (10 atoms, 192 k-points, 6 steps): 27 s on 4 vCPUs (AMD EPYC).", "PBEsol+SOC DFPT electron–phonon coupling with its ground state, Boltzmann resistivity and Eliashberg equations (10 atoms, 216 k-points, 8-point q-mesh, 4,096-point fine k- and q-mesh): 3.9 h on 60 vCPUs (Intel Xeon).", "Together these used 235 vCPU-hours."]}}